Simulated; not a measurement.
{"formula": "CsPaO3", "space_group": "Pm-3m", "property": "electric field gradients and quadrupole couplings", "method": {"name": "r²SCAN", "program": "dft", "known_error": "In our tests on 74 crystals, 83 quadrupole couplings of various elements lay typically 10% from the measured ones, and within 25% four times in five, though small ones can be far off."}, "notes": ["The gradients are for atoms at rest. Vzz is the tensor's principal value of largest size. A coupling is the size of eQVzz/h, for the isotope's tabulated quadrupole moment Q (Stone, IAEA, INDC(NDS)-0833, 2021).", "Spin–orbit coupling is left out, which can move the gradients at and beside Pa. In our tests it moved some heavy elements' by next to nothing, and Bi's in Bi₂Se₃ by over half.", "The remaining notes are on the crystal's structure and ground state.", "Few compounds of Pa have been made, so a missing competing phase is likelier than usual.", "Where empty 5f levels set the gap, that in r²SCAN can be far narrower than a hybrid functional's, and we haven't tested it against measurement.", "With spin–orbit coupling a gap in r²SCAN is usually too narrow, so it needn't be nearer the real one than the gap without."], "caution": "The crystal's structure or ground state is in some doubt; see the notes after the results.", "structure": {"cell": {"a": 4.43}, "sites": [["Cs", "1a", 0, 0, 0], ["Pa", "1b", 0.5, 0.5, 0.5], ["O", "3c", 0, 0.5, 0.5]], "relaxed_in": "r²SCAN", "starting_structure": "a calculated one from the Materials Project"}, "values": {"sites": {"Cs": {"Vzz_1e21_V_per_m2": 0.0}, "Pa": {"Vzz_1e21_V_per_m2": 0.0}, "O": {"Vzz_1e21_V_per_m2": 1.14, "asymmetry": 0.0, "Vzz_axis": "along ⟨100⟩ (towards a neighbouring Pa)", "isotope": "17O", "quadrupole_coupling_size_MHz": 0.705, "highest_NQR_line_MHz": 0.211}}}, "ground_state": {"method": "r²SCAN", "program": "dft", "energy_above_hull_meV_per_atom": 5, "magnetic_order": "none"}, "notes_on_the_results": {"notes": ["Among the atoms of O, Vzz lies along 3 different directions.", "By Löwdin's projections, O's p orbital along the axis of Vzz holds 1.54 electrons, and the two across it 1.62 each on average. These counts move charge from anions to cations, so they compare only between sites with like neighbours, and to about 0.03 electron. In our tests an imbalance of under 0.2 electron followed the gradient poorly.", "The remaining notes are on the crystal's structure and ground state.", "The crystal lies 5 meV per atom above another structure of this formula, one from our own calculations in space group Fd-3m."]}, "run_times": {"this_property": ["r²SCAN single point with electric field gradients (5 atoms, 500 k-points): 5 s on 4 vCPUs (AMD EPYC).", "r²SCAN single point (5 atoms, 500 k-points): 4 s on 4 vCPUs (AMD EPYC).", "Together these used 36 vCPU-seconds."]}}